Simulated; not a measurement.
{"formula": "Al0.75Ti0.25B2", "space_group": "P6/mmm", "property": "random alloy", "of": {"alloy": "Al1-xTixB2", "x": 0.25}, "method": {"name": "r²SCAN on a special quasirandom cell of 60 atoms, at 0 K and without the entropy of mixing", "program": "The DFT code, and icet 4.0 for the arrangement", "known_error": "We have no test on such alloys, and in our tests on eight alloys of two metals, the mixing energy missed the measured or fitted one by 17 meV per atom on average, and by 48 in Cu–Au."}, "notes": ["Neither end member was found to have moments, and the cell was calculated without spin.", "The distances are means over each shared site's 12 nearest atoms."], "structure": {"cell": {"a": 2.989, "c": 3.275}, "sites": [[{"Al": 0.75, "Ti": 0.25}, "1a", 0, 0, 0], ["B", "2d", "1/3", "2/3", 0.5]], "relaxed_in": "r²SCAN", "starting_structure": "one between the relaxed AlB2 and TiB2, both begun in the structure of AlB2, which is a calculated one from the Materials Project"}, "values": {"mixing_energy_meV_per_atom": 36.2, "interaction_parameter_eV_per_shared_site": 0.578, "formation_energy_eV_per_atom": -0.276, "density_g_per_cm3": 3.53, "volume_Å3_per_atom": 8.45, "volume_above_vegards_law_percent": -0.3, "mean_nearest_neighbour_distances_Å": {"Al–B": 2.38, "Ti–B": 2.39}}, "ground_state": {"method": "r²SCAN", "program": "dft", "energy_above_hull_meV_per_atom": 50}, "notes_on_the_results": {"notes": ["Among measured and predicted phases the hull is of Al23B50 (P-1), TiB2 (P6/mmm) and Al, and lies 14 meV per atom below the end members in this structure, from which the mixing energy is taken.", "The mixing energy takes the end members on the cell's own k-points, and would be 35.8 meV per atom with them on their usual meshes. In our tests on small cells of metals, the k-points left errors of up to 4 meV per atom in the mixing energy.", "The structure is the supercell's average, in AlB2's symmetry, and the atoms lie up to 0.08 Å from its sites. A learned potential took the relaxation's first steps, and DFT finished it.", "The formation energy is relative to fcc Al, ω-Ti (lower in r²SCAN than its usual form) and α-rhombohedral B."]}, "run_times": {"this_property": ["r²SCAN single point, 3 runs (3 atoms): from 3 s (1,584 k-points, spin-polarised, light settings) to 5 s (448 k-points, spin-polarised) on 4 vCPUs (Intel Xeon), summing to 12 s.", "r²SCAN relaxation, 2 runs (3 atoms): 5 s (1,764 k-points, 5 steps) and 16 s (9,680 k-points, 7 steps) on 4 vCPUs.", "r²SCAN single point with band energies (3 atoms, 2,028 k-points, bands at 580 k-points): 11 s on 4 vCPUs (AMD EPYC 7R43).", "The learned potential PET-MAD, first guess at the structure, which DFT may not use (3 atoms): 14 s on 4 vCPUs (AMD EPYC).", "r²SCAN single point, 7 runs (3 atoms): from 5 s (448 k-points, spin-polarised) to 34 s (4,320 k-points) on 4 vCPUs (Intel Xeon), summing to 91 s.", "r²SCAN single point (60 atoms, 6×6×6 k-mesh): 2.6 min on 16 vCPUs (Intel Xeon).", "r²SCAN relaxation, 4 runs (3 atoms): from 4 s (9×9×9 k-mesh, 2 steps) to 22 s (10,164 k-points, 7 steps) on 4 vCPUs (Intel Xeon), summing to 39 s.", "r²SCAN relaxation (60 atoms, 96 k-points, 5 steps): 1.8 min on 16 vCPUs (Intel Xeon).", "r²SCAN single point with band energies (3 atoms, 2,028 k-points, bands at 580 k-points): 16 s on 4 vCPUs (Intel Xeon).", "The learned potential PET-MAD, relaxations of the shaken end members, with the choice of their supercell (60 atoms): 43 s on 4 vCPUs (AMD EPYC).", "icet and the learned potential PET-MAD, search for a special quasirandom structure, and its relaxation to start DFT from (60 atoms): 37 s on 4 vCPUs (AMD EPYC).", "Together these used 90 vCPU-minutes.", "Its runs, timed or not, include those on its pure end members."]}}